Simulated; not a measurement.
{"formula": "Sc2RuCuGa4", "space_group": "Amm2", "property": "plasma frequency and Fermi velocity", "method": {"name": "r²SCAN", "program": "The DFT code and BoltzTraP2 26.3.1", "known_error": "In our tests on 28 metals, its plasma frequencies missed the measured ones by 13% in the median and were mostly too high, most of all in the magnets Fe and FeSn, at 1.7 and 2.6 times the measured."}, "notes": ["BoltzTraP2 interpolated the bands from 684 irreducible k-points. The sums over the Fermi surface are at 300 K, without spin–orbit coupling. The plasma frequency is Drude's, unscreened. All electrons are taken to have one mean free path λ, which isn't calculated. Correlations that make electrons heavier are left out."], "structure": {"cell": {"a": 6.569, "b": 4.073, "c": 9.725}, "sites": [["Sc", "2a", 0, 0, 0], ["Sc", "2b", 0.5, 0, 0.1553], ["Ru", "2a", 0, 0, 0.2837], ["Cu", "2b", 0.5, 0, 0.8688], ["Ga", "4c", 0.2045, 0, 0.7085], ["Ga", "4c", 0.3062, 0, 0.4426]], "relaxed_in": "r²SCAN", "starting_structure": "a calculated one from the Open Quantum Materials Database"}, "values": {"plasma_frequency_eV": 3.73, "rms_fermi_velocity_1e5_m_per_s": 4.08, "resistivity_times_mean_free_path_1e-16_ohm_m2": 15.4, "lowest_plasma_frequency_eV": 2.79, "highest_plasma_frequency_eV": 4.79, "resistivity_times_mean_free_path_along_best_axis_1e-16_ohm_m2": 9.78, "resistivity_times_mean_free_path_along_worst_axis_1e-16_ohm_m2": 25.5}, "ground_state": {"method": "r²SCAN", "program": "dft", "energy_above_hull_meV_per_atom": 28, "magnetic_order": "none"}, "notes_on_the_results": {"notes": ["The plasma frequency is 4.79 eV along b, 3.30 along c and 2.79 along a, with a root mean square of 3.73. On their own k-mesh, these sums have 0.52 states per eV and atom at the Fermi level.", "The resistivity times λ is 9.78 × 10⁻¹⁶ Ω m² along b, 18.8 along c and 25.5 along a, with a harmonic mean of 15.4."]}, "run_times": {"this_property": ["r²SCAN single point with band energies (8 atoms, 320 k-points, bands at 108 k-points): 22 s on 4 vCPUs (AMD EPYC).", "r²SCAN single point with band energies, 4 runs (8 atoms, 320 k-points): from 13 s (bands at 283 k-points) to 22 s (bands at 684 k-points) on 16 vCPUs (AMD EPYC), summing to 75 s.", "BoltzTraP2, band interpolation and Boltzmann transport, 3 runs (8 atoms, 6 bands): from 3 s (108 irreducible k-points) to 5 s (684 irreducible k-points) on 4 vCPUs (Intel Xeon), summing to 12 s.", "Together these used 22 vCPU-minutes."]}}